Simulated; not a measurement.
{"formula": "Sr2ZnGe2", "space_group": "C2/m", "property": "orbital make-up of the electronic states", "method": {"name": "r²SCAN, with Löwdin's projections of the states", "program": "our DFT code", "known_error": "In our tests on 61 crystals, our DFT code and VASP agreed within 0.05 eV on a centre and 1 point on a share nine times in ten, but another choice of orbitals often changes a share by 10 to 60% of itself, and typically moves a centre by 0.1 eV, or by 0.3 for an early metal's d and 0.7 for a metal's p."}, "notes": ["Our DFT code projects the states on free atoms' orbitals, made orthogonal by Löwdin's method, and our own script averages over energy, so counts and shares are approximate.", "A shell's centre is the mean energy of the middle 80% of its filled states, over all its element's atoms, and its marks are the means around their 10% and 90% points. Its count includes its share of the bonds, so a formally empty shell has one too.", "In our tests against measurement (in arXiv:1505.05245 and arXiv:2007.11150), r²SCAN put the d states of Zn and Cd 1.6 to 3.2 eV too high.", "Energies are from the Fermi level, and states are counted down to −17 eV. A shell may have gaps between its marks, so its centre is a mean and needn't be a level. Weight in a distant band can pull a mark far out, and the centre too.", "Densities of states are of both spins, and are converged to about 5%, except beside narrow peaks and in dips. Those at the Fermi level are averaged over about 0.1 eV, so beside a steep edge they take in its tail.", "The rest of the states lies in shells that aren't named, such as most elements' outer s, or in no orbital, as between the atoms. Most metals' empty p shells aren't projected on, so their neighbours' counts and shares take in part of that weight.", "The empty d shell of Sr is projected on for the shares, and not for the counts.", "The d shell of Sr is wide enough to take in part of the neighbours' states, so its weight at the Fermi level can be too high."], "values": {"filled_shells": {"Zn 3d": {"electrons_per_atom": 10.0, "centre_eV": -7.82, "lower_mark_eV": -8.1, "upper_mark_eV": -7.5}, "Ge 4s": {"electrons_per_atom": 1.7, "centre_eV": -8.58, "lower_mark_eV": -10.1, "upper_mark_eV": -4.9}, "Ge 4p": {"electrons_per_atom": 3.8, "centre_eV": -2.42, "lower_mark_eV": -5.4, "upper_mark_eV": -1.0}}, "states_at_the_fermi_level_per_eV_per_atom": 0.074, "mean_states_per_eV_per_atom_in_ranges_from_the_fermi_level": {"−1.5 to 0 eV": 0.34, "−0.3 to 0 eV": 0.053, "0 to 0.3 eV": 0.19, "0 to 1.5 eV": 0.54}, "shares_at_the_fermi_level_percent": {"Sr 4d": 38, "Ge 4p": 29, "Ge 4s": 7, "the rest": 25}, "states_at_the_fermi_level_per_eV_per_atom_of_its_element": {"Sr 4d": 0.07, "Zn 3d": 0.002, "Ge 4s": 0.014, "Ge 4p": 0.054}}, "structure": {"cell": {"a": 11.022, "b": 4.725, "c": 11.101, "beta": 119.38}, "sites": [["Sr", "4i", 0.013, 0, 0.3312], ["Sr", "4i", 0.1867, 0, 0.106], ["Zn", "4i", 0.2805, 0, 0.6467], ["Ge", "4i", 0.3616, 0, 0.448], ["Ge", "4i", 0.4889, 0, 0.1148]], "relaxed_in": "r²SCAN", "starting_structure": "a calculated one from the Alexandria database"}, "ground_state": {"method": "r²SCAN", "program": "our DFT code", "energy_above_hull_meV_per_atom": 68, "magnetic_order": "none"}, "notes_on_the_results": {"notes": ["Within 1.5 eV of the Fermi level the density of states, per eV and atom and averaged over about 0.1 eV, is highest (0.89) at −1.30 eV. Within 1.5 eV of the Fermi level it is lowest (0.048) at −0.15 eV."]}, "run_times": {"this_property": ["Our DFT code, r²SCAN single point with density of states, 2 runs (10 atoms, 9×9×9 k-mesh, 16×16×16 k-mesh for the density of states): 1.7 to 2.0 min each on 16 vCPUs (AMD EPYC).", "Of these, the runs added for the analysis of the shells (methods run: r²SCAN) used 33 vCPU-minutes.", "Of these, the runs added for the analysis of the Fermi level (methods run: r²SCAN) used 28 vCPU-minutes.", "A calculation may also rest on runs that weren't added for it."]}}